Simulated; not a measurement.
{"formula": "PtZn2", "space_group": "Cmcm", "property": "electric field gradients and quadrupole couplings", "method": {"name": "r²SCAN", "program": "dft", "known_error": "These runs use's own PAW data, which differ from the ground state's."}, "notes": ["The gradients are for atoms at rest. Vzz is the tensor's principal value of largest size. A coupling is the size of eQVzz/h, for the isotope's tabulated quadrupole moment Q (Stone, IAEA, INDC(NDS)-0833, 2021). A site's number counts its element's sites in the structure's order.", "Spin–orbit coupling is left out, which can move the gradients at and beside Pt. In our tests it moved some heavy elements' by next to nothing, and Bi's in Bi₂Se₃ by over half.", "We haven't compared a gradient at Pt with measurement, so the known error doesn't cover it."], "caution": "Some of these results are doubtful; see the notes after them.", "structure": {"cell": {"a": 3.584, "b": 12.131, "c": 3.894}, "sites": [["Pt", "4c", 0, 0.0945, 0.25], ["Zn", "4c", 0, 0.4257, 0.25], ["Zn", "4c", 0, 0.7551, 0.25]], "relaxed_in": "r²SCAN", "starting_structure": "a calculated one from the Alexandria database"}, "values": {"sites": {"Pt": {"Vzz_1e21_V_per_m2": 10.2, "asymmetry": 0.93, "Vzz_axis": "along a"}, "Zn1": {"Vzz_1e21_V_per_m2": 3.89, "asymmetry": 0.18, "isotope": "67Zn", "quadrupole_coupling_size_MHz": 11.5, "highest_NQR_line_MHz": 3.42}, "Zn2": {"Vzz_1e21_V_per_m2": -2.97, "asymmetry": 0.67, "isotope": "67Zn", "quadrupole_coupling_size_MHz": 8.75, "highest_NQR_line_MHz": 2.44}}}, "ground_state": {"method": "r²SCAN", "program": "dft", "energy_above_hull_meV_per_atom": 0, "magnetic_order": "none"}, "notes_on_the_results": {"notes": ["By Löwdin's projections in the DFT code, Pt's d orbitals hold 9.37 electrons, and dxy + dx²−y² − (dxz + dyz)/2 − dz² is −0.02, with z along the axis of Vzz. These counts move charge from anions to cations, so they compare only between sites with like neighbours, and to about 0.03 electron. A positive imbalance makes Vzz more positive, but uneven p orbitals, which aren't counted, often outweigh it.", "The gradient at Pt is what is left of large parts that cancel.", "At Zn1 and Zn2, a coarser mesh of k-points may change the gradient by up to a quarter, or by 0.04 × 10²¹ V/m² where it is small.", "Where the asymmetry is near 1, Vzz's sign and axis say little.", "The remaining notes are on the crystal's structure and ground state.", "Learned potentials relaxed some other structures of this formula and put them higher, and DFT didn't calculate them, so one may still be lower."]}, "run_times": {"this_property": ["r²SCAN single point with electric field gradients (6 atoms, 4,800 k-points): 59 s on 4 vCPUs (Intel Xeon).", "r²SCAN single point with electric field gradients on a coarser k-mesh as a check (6 atoms, 2,160 k-points): 29 s on 4 vCPUs (Intel Xeon).", "r²SCAN single point (6 atoms, 1,080 k-points): 30 s on 4 vCPUs (AMD EPYC).", "Together these used 7.9 vCPU-minutes."]}}